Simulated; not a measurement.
{"formula": "Fe7Si2O12", "space_group": "C2/c", "property": "relaxed structure and formation energy", "method": {"name": "r²SCAN+U (U = 2.5 eV on Fe)", "program": "dft", "known_error": "On oxides and halides with a U in our tests, it missed measured formation enthalpies by 0.03 eV per atom and volumes by 1% on average. Its competing phases and elements may have used any of our builds. Put on one zero, their energies agreed within 0.13 meV per atom in nine of ten, but about one magnetic run in fifty ended in another state."}, "notes": ["A learned potential took the relaxation's first steps, and DFT finished it. No distortion of lower symmetry was looked for, except any that an order of spins or orbitals brings, so the crystal may be unstable against one.", "The hull is built from a list of measured and predicted phases of these elements, in the same method. Most of those were relaxed by a learned potential and then loosely by DFT, which in a few left the potential's cell as it was.", "The energies of the metals with a U, and of O₂, F₂ and Cl₂, each have a shift that is fitted to measured formation enthalpies.", "A label such as Fe1 counts that element's sites, in the structure's order.", "The formation energy is relative to Fe's fitted energy, diamond Si and O₂'s fitted energy.", "In our tests on oxides, the gap in r²SCAN with a U missed measured ones by 0.5 eV on average, and was about as often too wide as too narrow.", "r²SCAN+U can choose the wrong magnetic order, or give one to a crystal that really has none."], "caution": "Some of these results are doubtful; see the notes after them.", "values": {"formation_energy_eV_per_atom": -1.998, "energy_above_hull_meV_per_atom": 21, "band_gap_eV": 0.29, "gap_is_direct": false, "least_direct_gap_eV": 0.42, "density_g_per_cm3": 4.92, "volume_Å3_per_atom": 10.27, "magnetic_order": "ferrimagnetic", "kind_of_order_is_decided_in_this_method": true, "net_moment_μB_per_formula_unit": 20.0, "dimensions_of_bonding": 3, "is_polar": false, "nearest_neighbours_Å": {"Si–O": 1.65, "Fe–O": 1.88}, "neighbours": {"Fe1": "6 O (2 at 1.98 and 4 at 2.13 Å) [FeO₆ octahedron, angles 84 to 96°]", "Fe2, Fe4 and Fe5": "6 O at 2.01 to 2.21 Å [FeO₆ octahedron, angles 87 to 95°]", "Fe3": "4 O (2 at 1.88 and 2 at 1.89 Å) [FeO₄ tetrahedron]", "Si": "4 O (1 at 1.65 and 3 at 1.66 Å) [SiO₄ tetrahedron]", "O1, O3, O5 and O6": "1 Si at 1.65 to 1.66 Å and 3 Fe at 2.12 to 2.21 Å", "O2 and O4": "4 Fe at 1.88 to 2.08 Å"}, "shortest_distances_of_other_pairs_Å": {"Fe–Fe": 2.9, "Fe–Si": 3.38, "Si–Si": 3.61}, "lowest_mixture_of_other_formulas": [{"formula": "Fe2SiO4", "space_group": "Pnma", "share_of_atoms": 0.667, "formation_energy_eV_per_atom": -2.203, "structure_is_from": "the Materials Project"}, {"formula": "Fe3O4", "space_group": "Imma", "share_of_atoms": 0.333, "formation_energy_eV_per_atom": -1.65, "structure_is_from": "the Materials Project"}], "energy_above_that_mixture_meV_per_atom": 21}, "structure": {"cell": {"a": 8.3, "b": 8.292, "c": 13.233, "beta": 108.66}, "sites": [["Fe", "4a", 0, 0, 0], ["Fe", "4c", 0.25, 0.25, 0], ["Fe", "4e", 0, 0.872, 0.25], ["Fe", "8f", 0.0796, 0.2509, 0.162], ["Fe", "8f", 0.1676, 0.4976, 0.3362], ["Si", "8f", 0.1704, 0.3737, 0.586], ["O", "8f", 0.0182, 0.2556, 0.5101], ["O", "8f", 0.0793, -0.0001, 0.1581], ["O", "8f", 0.0928, 0.4888, 0.6607], ["O", "8f", 0.1759, 0.2567, 0.8401], ["O", "8f", 0.1754, 0.2424, 0.3379], ["O", "8f", 0.2488, 0.4867, 0.5096]], "relaxed_in": "r²SCAN+U (U = 2.5 eV on Fe)", "before_relaxation": {"source": "a calculated one from the Materials Project", "space_group": "C2/c", "cell": {"a": 8.403, "b": 8.399, "c": 13.399, "beta": 108.05}, "sites": [["Fe", "4a", 0, 0, 0], ["Fe", "4c", 0.25, 0.25, 0], ["Fe", "4e", 0, 0.8739, 0.25], ["Fe", "8f", 0.0803, 0.2529, 0.1632], ["Fe", "8f", 0.1657, 0.4992, 0.3364], ["Si", "8f", 0.1703, 0.3729, 0.5862], ["O", "8f", 0.0185, 0.2553, 0.5099], ["O", "8f", 0.0802, 0.0024, 0.1556], ["O", "8f", 0.0912, 0.4892, 0.6606], ["O", "8f", 0.1733, 0.2533, 0.8398], ["O", "8f", 0.1769, 0.2416, 0.3373], ["O", "8f", 0.2496, 0.4866, 0.5096]]}}, "notes_on_the_results": {"notes": ["Through their 6 O, Fe1, Fe2, Fe4 and Fe5 each share edges with 6 Fe, and corners with 2 Fe (Fe–O–Fe 122 to 128°) and 4 Si. Through its 4 O, Fe3 shares corners with 12 Fe (Fe–O–Fe 122 to 128°). Through its 4 O, Si shares corners with 12 Fe.", "No other structure of this formula was found to lie lower.", "Occupations of the d shells' natural orbitals, out of 1 for each spin, with U = 2.5 eV on Fe: Fe1, majority 1.00 × 3, 0.99 × 2 and minority 0.28, 0.23, 0.18, 0.12, 0.10; Fe2, majority 1.00 × 4, 0.98 and minority 0.88, 0.16, 0.09, 0.05 × 2; Fe3, majority 1.00, 0.99 × 4 and minority 0.22 × 2, 0.20, 0.14 × 2; Fe4, majority 1.00 × 3, 0.99 × 2 and minority 0.94, 0.14, 0.10, 0.04 × 2. Other sites are left out.", "The electrons with a U may settle in several states, and this is the lowest that a search found in this cell.", "The band gap is indirect, from Γ to the zone-boundary point k = (0.5, 0.5, 0). Both edges of the gap belong to the minority spin. The least direct gap within one spin lies at the zone-boundary point k = (0.5, 0.5, 0). Here k is in the reciprocal axes of the conventional cell."]}, "run_times": {"relaxation_and_ground_state": ["The learned potential PET-OMat, first guess at the structure, which DFT may not use (42 atoms): 9 s on 4 vCPUs (Intel Xeon).", "r²SCAN+U single point, 89 runs: from 7 s (42 atoms, 48 k-points, light settings) to 2.5 min (42 atoms, 48 k-points, spin-polarised, light settings) on 16 vCPUs, summing to 66 min.", "r²SCAN+U search for the lowest filling of the orbitals, 2 runs (42 atoms, 9 k-points, spin-polarised, light settings): 2.4 to 25 min each on 4 vCPUs (Intel Xeon).", "r²SCAN+U relaxation, 4 runs (42 atoms, spin-polarised): from 49 s (120 k-points, 2 steps) to 2.5 min (48 k-points, 11 steps) on 16 vCPUs (AMD EPYC), summing to 5.3 min.", "r²SCAN+U single point, 2 runs (42 atoms, 48 k-points, spin-polarised, light settings): 2.0 to 2.2 min each on 16 vCPUs.", "r²SCAN+U single point with band energies, 3 runs (42 atoms, 120 k-points, spin-polarised): from 50 s (bands at 28 k-points) to 1.7 min (bands at 15 k-points) on 16 vCPUs, summing to 3.6 min.", "Together these used 23 vCPU-hours."]}}